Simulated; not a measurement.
{"formula": "Mg5In5Ga2", "space_group": "C2/m", "property": "Bader charges", "method": {"name": "r²SCAN, with Bader's analysis of the density", "program": "our DFT code", "known_error": "In our tests on over 100 crystals, our DFT code's and VASP's mean charges of an element differed by 0.01 e in the median, and by about 0.3 e at most, in perchlorates, where our DFT code's match a calculation with all the electrons."}, "notes": ["Sites are numbered by element in the order of the structure's list, and are given only where an element's atoms differ by 0.05 e or more.", "A Bader charge is not an oxidation state: in a salt it's usually smaller, and in an alloy it also counts how the atoms share the space.", "Our own script averages the atoms' charges, and gives any maximum of the density on a bond between two like atoms of a non-metal or metalloid to those atoms.", "Electrons between the atoms, as in an electride, count as an atom's unless the density has a maximum there."], "values": {"mean_charges_e": {"Mg": 1.41, "In": -1.08, "Ga": -0.83}, "charges_of_unlike_sites_e": {"Mg1": 1.32, "Mg2": 1.44, "Mg3": 1.44, "In1": -1.15, "In2": -1.31, "In3": -0.82}, "mean_basin_volumes_Å3": {"Mg": 8.3, "In": 33.9, "Ga": 26.7}}, "structure": {"cell": {"a": 13.802, "b": 4.414, "c": 9.805, "beta": 117.71}, "sites": [["Mg", "2a", 0, 0, 0], ["Mg", "4i", 0.0813, 0, 0.7425], ["Mg", "4i", 0.2522, 0, 0.2667], ["In", "2d", 0, 0.5, 0.5], ["In", "4i", 0.331, 0, 0.9986], ["In", "4i", 0.4111, 0, 0.7411], ["Ga", "4i", 0.1647, 0, 0.5005]], "relaxed_in": "r²SCAN", "starting_structure": "a calculated one from the Alexandria database"}, "ground_state": {"method": "r²SCAN", "program": "our DFT code", "energy_above_hull_meV_per_atom": 62, "magnetic_order": "none"}, "run_times": {"this_property": ["Our DFT code, r²SCAN single point with Bader charges (12 atoms, 375 k-points): 10 s on 16 vCPUs (AMD EPYC)."]}}